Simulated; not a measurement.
{"formula": "Rb2LiNbS4", "space_group": "P-1", "property": "orbital make-up of the electronic states", "method": {"name": "r²SCAN+rVV10, with Löwdin's projections of the states", "program": "our DFT code", "known_error": "In our tests on 61 crystals, our DFT code and VASP agreed within 0.05 eV on a centre and 1 point on a share nine times in ten, but another choice of orbitals often changes a share by 10 to 60% of itself, and typically moves a centre by 0.1 eV, or by 0.3 for an early metal's d and 0.7 for a metal's p."}, "notes": ["Our DFT code projects the states on free atoms' orbitals, made orthogonal by Löwdin's method, and our own script averages over energy, so counts and shares are approximate.", "A shell's centre is the mean energy of the middle 80% of its filled states, over all its element's atoms, and its marks are the means around their 10% and 90% points. Its count includes its share of the bonds, so a formally empty shell has one too.", "Energies are from the valence-band top, and states are counted down to −17 eV. A shell may have gaps between its marks, so its centre is a mean and needn't be a level. Weight in a distant band can pull a mark far out, and the centre too.", "The shares of the highest filled and the lowest empty state are means over any states that are degenerate with them. Those within 0.3 eV can differ, since a flatter band nearby can outweigh that state.", "The rest of the states lies in shells that aren't named, such as most elements' outer s, or in no orbital, as between the atoms. Most metals' empty p shells aren't projected on, so their neighbours' counts and shares take in part of that weight.", "These states are calculated without spin–orbit coupling, which would split Rb 4p.", "The remaining notes are on the crystal's structure and ground state.", "The gap in r²SCAN+rVV10 is typically 20 to 30% too narrow, by our tests."], "values": {"filled_shells": {"Rb 4p": {"electrons_per_atom": 6.0, "centre_eV": -9.85, "lower_mark_eV": -10.1, "upper_mark_eV": -9.7}, "Nb 4d": {"electrons_per_atom": 3.9, "centre_eV": null, "lower_mark_eV": null, "upper_mark_eV": -1.7}, "S 3p": {"electrons_per_atom": 4.8, "centre_eV": -1.51, "lower_mark_eV": -2.7, "upper_mark_eV": -0.3}}, "shares_within_0.3_eV_of_the_valence_band_top_percent": {"S 3p": 97, "Nb 4d": 1, "the rest": 2}, "shares_within_0.3_eV_of_the_conduction_band_bottom_percent": {"Nb 4d": 60, "S 3p": 27, "the rest": 13}, "shares_of_the_highest_filled_state_percent": {"S 3p": 98, "the rest": 2}, "shares_of_the_lowest_empty_state_percent": {"Nb 4d": 62, "S 3p": 21, "the rest": 17}}, "structure": {"cell": {"a": 7.022, "b": 11.386, "c": 11.812, "alpha": 71.78, "beta": 87.56, "gamma": 83.17}, "sites": [["Rb", "2i", 0.1748, 0.0967, 0.2535], ["Rb", "2i", 0.2357, 0.6284, 0.7212], ["Rb", "2i", 0.2516, 0.651, 0.3473], ["Rb", "2i", 0.2515, 0.1559, 0.8563], ["Li", "2i", 0.2784, 0.4779, 0.0702], ["Li", "2i", 0.3285, 0.9896, 0.5863], ["Nb", "2i", 0.2761, 0.2745, 0.4864], ["Nb", "2i", 0.2856, 0.7702, 0.9871], ["S", "2i", 0.0308, 0.6628, 0.992], ["S", "2i", 0.0453, 0.1438, 0.5354], ["S", "2i", 0.2313, 0.8984, 0.1008], ["S", "2i", 0.2471, 0.4045, 0.5986], ["S", "2i", 0.2592, 0.379, 0.288], ["S", "2i", 0.3402, 0.8828, 0.7948], ["S", "2i", 0.4409, 0.8527, 0.4672], ["S", "2i", 0.4644, 0.3765, 0.9335]], "relaxed_in": "r²SCAN+rVV10", "starting_structure": "a measured one from the Crystallography Open Database"}, "ground_state": {"method": "r²SCAN+rVV10", "program": "our DFT code", "energy_above_hull_meV_per_atom": 0, "magnetic_order": "none"}, "notes_on_the_results": {"notes": ["Part of Nb 4d lies far down, among the s bands, which pull its lower mark down to −7.9 eV, and can pull its centre too, which comes out at −2.49 eV, so neither is given as a value.", "The highest energy at which Rb 4p holds most of the states is −9.56 eV, and the next band begins 6.50 eV above that."]}, "run_times": {"this_property": ["Our DFT code, r²SCAN+rVV10 single point with density of states (32 atoms, 36 k-points, 240-point k-mesh for the density of states): 3.0 min on 16 vCPUs (AMD EPYC)."]}}